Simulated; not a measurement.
{"property": "capture of carriers at a defect's level", "host": "bulk 2H-WS₂", "formula": "WS2", "space_group": "P6_3/mmc", "defect": "a vacancy of S", "symbol": "v_S", "level": "(0/-1)", "series": ["Capture at the levels of v_S in bulk 2H-WS₂", "Capture at the (0/-1) level of v_S in bulk 2H-WS₂, alone and with a neighbouring defect", "Capture at the (0/-1) level of defects on a site of S in bulk 2H-WS₂", "Capture at the (0/-1) level of a vacancy on an anion's site, in several hosts"], "method": "Every value is calculated by DFT, and not measured, in our plane-wave PAW DFT code. Each is under its method's name: the screened hybrid HSE06; DD-r²SCAN, which is r²SCAN with a share of 1/ε∞ = 0.092 of unscreened exact exchange; the middle-range hybrid HISS; or plain r²SCAN, whose gap is too narrow. The cell has 120 sites, on the measured lattice (Schutte et al., Journal of Solid State Chemistry, 1987, doi:10.1016/0022-4596(87)90057-0), with one mean-value k-point and smooth cutoffs centred on 330 eV (HSE06, DD-r²SCAN, HISS and r²SCAN). Each charge's start came from a search of many sites, shapes and spins in r²SCAN and HSE06, on an earlier build. HSE06 relaxed those starts. To find two states that a downhill path joins, one charge's structure is then given the other charge and relaxed. Each method relaxed both states at those spins, and followed each along the line through the minima, with closed shells kept unpolarised. Lower electronic states were searched for at both minima's structures, and not at the other points. The points take a looser SCF tolerance than the default, which moved a test's energy by under 0.2 meV. Where the carrier leaves its orbital on the defect, the difference of the two curves is extended as a straight line. Levels have Kumagai and Oba's correction (Phys. Rev. B 89, 195205), and count from that method's own band edges. Cross-sections follow Alkauskas, Yan and Van de Walle (Phys. Rev. B 90, 075202), on each method's anharmonic curves. All take HSE06's electron–phonon coupling with the bands within 26 meV of the edge, uncorrected for the cell's charge, and a point charge's Sommerfeld factor at HSE06's harmonic mean mass. That analysis is by our own code. There is no spin–orbit coupling, dispersion term, vibrational entropy or narrowing of the gap by vibrations.", "lab_check": {"result": "This kind missed most of the marks that were set before it was compared with measurements. Only its levels passed. The figures are HSE06's, mostly for Si, Ge and GaN, and no gate oxide or silicon nitride was checked.", "levels": "Passed in HSE06 and DD-r²SCAN, and missed in the other two. 55 of 57 were found, and missed by 0.13 eV on average (10% of the gap), and by up to 0.67. DD-r²SCAN's missed by 0.13, HISS's by 0.18 and r²SCAN's by 0.28. Differences within a host missed by 0.14 eV, which is 90% of their mean size, though those over 0.2 eV had the right sign in 93% of pairs. The only three in oxides (Ga₂O₃ and ZnO) were all about 0.4 eV too shallow (34 to 71% of their depth). HSE06's gaps of GaN and AlN are 8% too narrow, and the other hybrids' 5 to 16% too wide. Oxides' gaps may be further off.", "relaxation_energies": "Missed. 20 were too large by 0.17 eV on average (53% of the measured mean), as an offset and not a factor, and the other hybrids' were larger still. In GaN about 0.07 eV of that comes from how the measured ones are defined. Changes within a host were good to 28%, and those over 0.1 eV had the right sign in 96% of pairs. Ten phonon energies were 37% too low, largely as they leave out the ions beyond the cell.", "light": "Missed. All 16 energies were too low, by 0.45 eV on average (17%; DD-r²SCAN's missed by 12% and HISS's by 11%) and by up to 1.3 in ZnO, though changes over 0.2 eV within a host all had the right sign. Ten widths in GaN were within 11% on average, but their order was unreliable.", "cross_sections": "Missed badly. 30 of 44 got a value. The 16 that release under three times their relaxation energy were off by a median factor of 10, and by up to 10⁵. The other 14 were off by a median factor of about 6,000, and by up to 10¹⁰ or more, nearly all too low, as were all 7 at attractive centres.", "barriers": "Missed. The cross-sections' own had a value for only 11, which missed by 0.02 eV on average, or as much as their size. Of the 16 classical barriers on the curves, 8 were under 0.1 eV, and the rest were 0.12 to 2.3 eV. So a high barrier or a small cross-section here doesn't show that the real capture is slow."}, "known_error": "A random sample, of 69 levels of 25 defects, was repeated in HSE06 in a cell about twice as large, at one k-point. In gaps over 2 eV the levels moved by 0.3% of the gap on average, the relaxation energies by 1.5% of their mean and the barriers by 5% of theirs. In narrower gaps those were 1.3%, 7% and 27%, the last mostly in a few cases. Cross-sections typically moved under twofold, but at worst by over 10⁵ (in Ge). By the later, fuller set of those repeats, about one in nine distances between the minima, and one in seven Huang–Rhys factors, moved by 10% or more. Searching 26 crossings in all coordinates changed their barriers by about 20% of their mean, and lowered 5 by over 0.1 eV. In a small cell, VASP's HSE06 repeated 172 sums of the two relaxation energies to 0.3% of their mean in the wider gaps, and to 0.5% in the narrower. In one more it ended in another electronic state, and was 55% higher. A barrier that rests on an extended curve is rough. Searching 61 defects again, with three times the random moves, found a lower state at 7 of their 183 stable charges (4%).", "definitions": "Q is the mass-weighted distance along the straight line from the higher charge's minimum (x = 0) to the lower's (x = 1). A charge's relaxation energy is its energy at the other's structure above its own minimum. Its phonon energy is from the cell's curvature along Q about that minimum, and its Huang–Rhys factor counts the phonons in its relaxation. A barrier on the curves is the least classical energy at which the two states meet, with the carrier at its band's edge. Tunnelling or a crossing off the line can make a real activation energy far lower, and a repulsive centre's field adds to it. Marcus's is (released − λ)²/4λ, for the mean relaxation energy λ, where the two are within twofold. A capture is inverted if it releases more than the final charge's relaxation energy. Light's energies are vertical ones, between the level and that band's edge. They're given where they lie in the gap and both charges keep the carrier on the defect, and don't show that it glows. A width is at half height, for a Gaussian. It takes one vibration along the line for all those in the cell, and so is narrower than they would give wherever soft and stiff ones both take part. A cross-section is for direct capture by many phonons alone, into one final structure, and is the coefficient over √(3kT/m), with the density-of-states mass. It leaves out capture through excited or hydrogen-like states, other vibrations, Auger capture and light, so a real one can be far larger. The carrier is taken to be in its band, though many oxides trap holes by themselves. A host's atom between the sites, with an empty site beside it, has sometimes just swung aside by about 1 Å, with its bonds whole. A small v is a vacancy.", "band_gap_eV": {"HSE06": 1.51, "DD-r²SCAN": 1.51, "HISS": 1.65, "r²SCAN": 1.09}, "level_above_valence_band_eV": {"HSE06": 1.07, "DD-r²SCAN": 1.06, "HISS": 1.03, "r²SCAN": 0.89}, "distance_between_the_minima_u½Å": {"HSE06": 1.76, "DD-r²SCAN": 1.73, "HISS": 1.75, "r²SCAN": 1.74}, "longest_move_of_an_atom_Å": {"HSE06": 0.07, "DD-r²SCAN": 0.07, "HISS": 0.07, "r²SCAN": 0.07}, "states": [{"charge": 0, "net_spin_μB": 0, "structure_in_HSE06": "A 3-fold site of S is empty.", "relaxation_energy_eV": {"HSE06": 0.1, "DD-r²SCAN": 0.1, "HISS": 0.11, "r²SCAN": 0.09}, "phonon_energy_meV": {"HSE06": 17, "DD-r²SCAN": 17, "HISS": 17, "r²SCAN": 16}, "Huang_Rhys_factor": {"HSE06": 6.1, "DD-r²SCAN": 5.9, "HISS": 6.2, "r²SCAN": 5.8}}, {"charge": -1, "net_spin_μB": 1, "structure_in_HSE06": "A 3-fold site of S is empty.", "relaxation_energy_eV": {"HSE06": 0.1, "DD-r²SCAN": 0.1, "HISS": 0.11, "r²SCAN": 0.09}, "phonon_energy_meV": {"HSE06": 17, "DD-r²SCAN": 17, "HISS": 17, "r²SCAN": 16}, "Huang_Rhys_factor": {"HSE06": 6.3, "DD-r²SCAN": 6.0, "HISS": 6.5, "r²SCAN": 5.8}}], "electron_capture": {"reaction": "v_S(0) + e⁻ → v_S(-1)", "centre": "neutral", "energy_released_eV": {"HSE06": 0.44, "DD-r²SCAN": 0.45, "HISS": 0.61, "r²SCAN": 0.2}, "barrier_rests_on_an_extended_curve_in": "HSE06, DD-r²SCAN, HISS and r²SCAN", "barrier_on_the_curves_eV": {"HSE06": 0.28, "DD-r²SCAN": 0.31, "HISS": 0.59, "r²SCAN": 0.03}, "Marcus's_barrier_eV": {"HSE06": 0.28, "DD-r²SCAN": 0.3, "HISS": 0.58, "r²SCAN": 0.03}, "emitted_light_eV": {"HSE06": 0.34, "DD-r²SCAN": 0.35, "HISS": 0.5, "r²SCAN": 0.11}, "its_width_at_0_K_eV": {"HSE06": 0.1, "DD-r²SCAN": 0.1, "HISS": 0.11}, "absorbed_light_that_frees_the_carrier_eV": {"HSE06": 0.54, "DD-r²SCAN": 0.55, "HISS": 0.72, "r²SCAN": 0.29}, "doubts_on_the_cross_section": "In HSE06 the capture releases over three times its relaxation energy, where one vibration gives far too little, and other routes usually take over.", "direct_multiphonon_cross_section_at_300_K_cm²": {"HSE06": 1.2e-18, "DD-r²SCAN": 6.4e-19, "HISS": 5.6e-22, "r²SCAN": 1.3e-15}, "its_range_among_the_hybrids_in_decades": 3.3, "in_HSE06": {"coupling_eV_per_u½Å": 0.0095, "coupling_taken_at": "v_S(-1)", "Sommerfeld_factor_at_300_K": 1.0, "coefficient_at_300_K_cm³_per_s": 1.9e-11, "cross_section_cm²": {"150 K": 2.1e-20, "450 K": 9.6e-18}, "its_activation_energy_near_300_K_eV": 0.15}}, "hole_capture": {"reaction": "v_S(-1) + h⁺ → v_S(0)", "centre": "attractive", "energy_released_eV": {"HSE06": 1.07, "DD-r²SCAN": 1.06, "HISS": 1.03, "r²SCAN": 0.89}, "barrier_on_the_curves_eV": {"HSE06": "over 2.5", "DD-r²SCAN": "over 2.5", "HISS": "over 2.5", "r²SCAN": "over 2.5"}, "Marcus's_barrier_eV": {"HSE06": 2.28, "DD-r²SCAN": 2.32, "HISS": 1.94, "r²SCAN": 1.69}, "emitted_light_eV": {"HSE06": 0.97, "DD-r²SCAN": 0.96, "HISS": 0.93, "r²SCAN": 0.79}, "its_width_at_0_K_eV": {"HSE06": 0.09, "DD-r²SCAN": 0.09, "HISS": 0.1, "r²SCAN": 0.09}, "absorbed_light_that_frees_the_carrier_eV": {"HSE06": 1.18, "DD-r²SCAN": 1.16, "HISS": 1.15, "r²SCAN": 0.98}, "doubts_on_the_cross_section": "In HSE06 the capture releases over three times its relaxation energy, where one vibration gives far too little, and other routes usually take over. The coupling along the line is very weak, as it is where symmetry forbids it, so other vibrations, or a band just past the edge, may carry the capture. An attractive centre often captures much faster through its hydrogen-like states.", "direct_multiphonon_cross_section_at_300_K_cm²": {"HSE06": "under 1e-24", "DD-r²SCAN": "under 1e-24", "HISS": "under 1e-24", "r²SCAN": "under 1e-24"}, "in_HSE06": {"coupling_eV_per_u½Å": 0.0001, "coupling_taken_at": "v_S(-1)", "Sommerfeld_factor_at_300_K": 12.0}}, "agreement_between_methods": {"the_level_lies": {"in the gap's upper half": "HSE06, DD-r²SCAN, HISS and r²SCAN"}, "the_lower_barrier_on_the_curves_is": {"the electron's": "HSE06, DD-r²SCAN, HISS and r²SCAN"}, "the_electron's_capture_is": {"inverted": "HSE06, DD-r²SCAN, HISS and r²SCAN"}, "the_hole's_capture_is": {"inverted": "HSE06, DD-r²SCAN, HISS and r²SCAN"}, "range_of_λ_among_the_hybrids_as_percent_of_its_mean": 10}, "atoms_in_HSE06": {"orbital_that_takes_the_carrier": "By Löwdin's projections at x = 0.5 and one k-point, which can make like atoms differ, it has 31% on W2 (mostly d), 28% on W1 (mostly d) and 6% on W3 (mostly d), and 6% on the half of the atoms that is furthest from the defect.", "bonds_and_near_distances_that_change_most_Å_from_0_to_-1": ["W2–W1 3.021 → 3.143", "W1–W3 3.021 → 2.981", "S8–W1 2.381 → 2.358", "W2–S9 2.380 → 2.358", "W1–S7 2.381 → 2.403", "S11–W3 2.381 → 2.397", "W2–S10 2.381 → 2.398", "W1–S1 2.391 → 2.402"], "shortest_distances_between_a_vacancy's_neighbours_Å": ["W–W 3.02 → 2.98 (3.15 in the perfect crystal)", "W–W 3.02 → 3.01 (3.15 in the perfect crystal)", "W–W 3.02 → 3.14 (3.15 in the perfect crystal)"], "columns": "atom | place at x = 0, in Å from the defect's middle | move to x = 1, in Å | moments at x = 0 and 1, in μB | Bader charges likewise", "nearest_atoms": ["W1 | -1.51 -0.87 -1.61 | 0.00 -0.07 -0.02 | 0.00 0.39 | 1.26 1.23", "W2 | 0.00 1.75 -1.61 | 0.05 0.05 -0.03 | 0.00 0.43 | 1.26 1.23", "W3 | 1.51 -0.87 -1.61 | -0.04 0.01 0.03 | 0.00 -0.05 | 1.26 1.24", "S1 | -3.07 0.00 -0.03 | 0.02 -0.03 -0.01 | 0.00 0.02 | -0.75 -0.78", "S2 | -1.53 -2.66 -0.03 | 0.00 -0.03 0.01 | 0.00 0.02 | -0.75 -0.76", "S3 | 1.54 2.66 -0.02 | 0.02 0.02 0.01 | 0.00 0.02 | -0.75 -0.76", "S4 | 3.07 0.00 -0.02 | -0.01 0.01 0.01 | 0.00 0.01 | -0.75 -0.77", "S5 | -1.54 2.66 -0.03 | 0.03 0.01 -0.01 | 0.00 0.02 | -0.75 -0.78", "S6 | 1.54 -2.66 -0.03 | -0.02 0.00 0.01 | 0.00 0.01 | -0.75 -0.77", "S7 | -3.13 -0.02 -3.13 | -0.01 0.01 0.00 | 0.00 0.02 | -0.71 -0.74", "S8 | -1.58 -2.71 -3.13 | 0.00 -0.04 -0.02 | 0.00 0.01 | -0.71 -0.73", "S9 | 1.55 2.73 -3.13 | 0.03 0.03 -0.02 | 0.00 0.01 | -0.71 -0.73", "S10 | -1.55 2.73 -3.13 | -0.02 0.01 0.00 | 0.00 0.02 | -0.71 -0.74", "S11 | 3.14 -0.02 -3.13 | -0.02 0.00 0.02 | 0.00 0.01 | -0.71 -0.74"]}, "curves_in_HSE06": {"columns": "x | Q in u½Å | the cell's energy in eV above its own minimum, of v_S(0) | of v_S(-1). Brackets mark a point that the curve leaves out, as one charge's electrons are changing their state there or before it, and a dash one that wasn't obtained.", "points": ["-4.67 | -8.23 | 2.629 | –", "-3.51 | -6.19 | 1.419 | –", "-2.36 | -4.15 | 0.614 | –", "-1.17 | -2.05 | 0.145 | (0.054)", "0.00 | 0.00 | 0.000 | 0.105", "0.25 | 0.44 | 0.006 | 0.059", "0.50 | 0.88 | 0.026 | 0.026", "0.75 | 1.32 | 0.057 | 0.007", "1.00 | 1.76 | 0.101 | 0.000", "2.16 | 3.80 | 0.460 | 0.138", "3.42 | 6.02 | 1.124 | 0.596", "4.72 | 8.32 | 2.095 | 1.395", "6.11 | 10.76 | 3.429 | 2.593"]}, "host_crystal": {"primitive_cell_Å": ["3.1530 0.0000 0.0000", "-1.5765 2.7306 0.0000", "0.0000 0.0000 12.3230"], "supercell_matrix": [[0, -4, 0], [1, 0, 1], [-5, -3, 0]], "nearest_image_Å": 12.6, "means_over_directions_in_r²SCAN": {"optical_permittivity": 10.84, "static_permittivity": 10.9}, "masses_of_one_band_and_valley_in_HSE06": {"electron": {"density_of_states": 0.49, "harmonic_mean": 0.48}, "hole": {"density_of_states": 0.6, "harmonic_mean": 0.59}}}, "run_times": ["HSE06 relaxation and search for lower electronic states in our DFT code, 3 runs (119 atoms): 22 to 26 s each on one H100.", "HSE06 in our DFT code: both charges' relaxations, the points of both curves, and the searches for lower electronic states (119 atoms): 173 s on one H100.", "HSE06 relaxation of the perfect supercell, and band edges in the primitive cell, in our DFT code (120 atoms): 12 s on one H100.", "HSE06 electron–phonon couplings with the band edges in our DFT code (119 atoms): 74 s on one H100.", "DD-r²SCAN in our DFT code: both charges' relaxations, the points of both curves, and the searches for lower electronic states (119 atoms): 133 s on one H100.", "DD-r²SCAN relaxation of the perfect supercell, and band edges in the primitive cell, in our DFT code (120 atoms): 12 s on one H100.", "HISS in our DFT code: both charges' relaxations, the points of both curves, and the searches for lower electronic states (119 atoms): 173 s on one H100.", "HISS relaxation of the perfect supercell, and band edges in the primitive cell, in our DFT code (120 atoms): 24 s on one H100.", "r²SCAN in our DFT code: both charges' relaxations, the points of both curves, and the searches for lower electronic states (119 atoms): 710 s on 32 vCPUs (AMD EPYC 9755).", "r²SCAN relaxation of the perfect supercell, and band edges in the primitive cell, in our DFT code (120 atoms): 13 s on 32 vCPUs (AMD EPYC)."]}